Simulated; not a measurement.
{"material": "amorphous SiO₂/largely crystalline HfO₂ with an oxide layer of 50% Nd and 50% Sc, at 3.6×10¹⁴ cations/cm²", "family": "thinner and thicker dipole layers between amorphous silica and largely crystalline hafnia", "design": {"dopant": "Sc", "codopant": "Nd", "share": 50, "cations": 4}, "added_cations_1e14_per_cm2": {"Nd": 1.81, "Sc": 1.81}, "method": "Learned potentials made this structure. NEP89 quenched the two films, and PET-MAD relaxed them, and then, with every mass set to 25 u, melted the middle of the stack at 5000 K, held it at 3200 K for 4.5 ps, cooled it to 1400 K in 9 ps and then to 100 K, and relaxed it. r²SCAN in our DFT code at 500 eV (PAW, Γ point, dipole correction) then relaxed it for up to 12 steps, towards 0.12 eV/Å. Atoms tagged 0 stayed where the potentials put them, and those tagged 2 moved as one body. The undoped stacks' and crystalline oxides' values were calculated beforehand in our DFT code, with the same PAW files. A threshold shift is the vacuum step of a blank, which is the same stack with a layer of HfO₂, less this stack's. The learned potential is poor for open 4f shells, so it melted La in place of Nd, and only the DFT relaxation tells the two apart. There Nd is trivalent, with its 4f electrons held in the core, so their levels are left out of the gap. The blank's layer has as many cations as this one. What HSE06 adds to the blank is taken from a blank with eight. No cell was tested for whether bonds still join the silica to the hafnia.", "check_against_measurements": "At this dose the method failed its check. With La, Al and Y, mean shifts from the blank were 0.165 V off, where predicting no shift gives 0.166, though the three came out in the measured order. From the stack with no layer, which wasn't the check's zero, they were 0.05 V off. The measured values were interpolated or scaled from other doses, and the other elements and quantities are unchecked at this one. No measured shift was compared for Nd. Measured with Sc alone, in other stacks: −0.05 V for a whole film of its oxide, with fixed charge taken out (Adachi et al., ECS Transactions 11(4), 157, 2007).", "limits": "There is no silicon channel, gate metal or fixed charge, and the layer was put at the interface by hand. The potentials have no explicit long-range electrostatics. PET-MAD's energies favour large dipoles more than r²SCAN's do, so it probably exaggerates differences between layers. The slab's free faces can set its gap. The melt's height is fixed by an assumed volume for each oxide, which the added thickness mostly repeats.", "note": "This is one small glass. Its step scatters from glass to glass by 0.6 to 1.2 V, depending on the layer, so only the mean of many is a prediction. A state's shares are as our DFT code divides it among the atoms, and another division would give other shares.", "caution": "Some of these results are doubtful; see the notes after them.", "zero_of_the_shifts": "The blank only adds HfO₂ to HfO₂, which should shift nothing, yet its vacuum step lies 0.21 ± 0.05 V from that of the stack with no layer, for an unknown cause. So the zero of these shifts is unsure by about that much, and those from the blank were mostly more negative than the measured ones.", "threshold_shift_of_all_cells_V": {"mean": -0.239, "standard_error": 0.07, "cells": 127, "mean_from_the_stack_with_no_layer": -0.028}, "r2SCAN": {"vacuum_step_hafnia_less_silica_eV": -0.994, "slab_gap_eV": 3.855, "highest_filled_state_shares": {"O": 0.95, "Si": 0.0, "Hf": 0.05, "Nd": 0.0, "Sc": 0.0}, "lowest_empty_state_shares": {"O": 0.26, "Si": 0.02, "Hf": 0.21, "Nd": 0.0, "Sc": 0.5}, "threshold_shift_V": -0.349, "largest_force_left_eV_per_angstrom": 0.066, "dopants": {"Nd": {"effective_coordination_number": 4.42, "oxygen_bond_angstrom": 2.372, "share_of_its_oxygens_on_Si": 0.22, "share_of_its_oxygens_on_Hf": 0.89}, "Sc": {"effective_coordination_number": 4.13, "oxygen_bond_angstrom": 2.042, "share_of_its_oxygens_on_Si": 0.44, "share_of_its_oxygens_on_Hf": 0.78}}, "Si_O_Si_bridges": 41, "oxygens_on_one_Si": 14, "O_O_bonds": 0}, "structure_from_the_learned_potentials": {"cell_angstrom": [10.5, 10.5, 28.0], "elements": "O O O O O Si Si O Si Si Si O Si Si O O O Si O Si Si O O Si Si Si O O O O O Si O O O O O O O O Si O O O Si O O O O O O O O Si O O O Si Si O Si Si Si O Si O Si O O O O O Hf O O O Hf O Hf O O O O O O O Hf O O O Hf Hf O O O O Hf O O O O O O Hf Hf O Hf O Hf O O Hf O O Hf Hf O O Hf O Hf O Hf O Hf O Hf O O Hf O Hf O O Hf O O O O O O O Hf Hf Nd O O O O O Sc Sc Nd O", "tags": "1010110000001111001011010011000100110011101000010101110010110100101101102112222212121122122122212121111111122221112221122112111222121212212112111111111111", "positions_angstrom": [[10.217, 7.539, 11.013], [6.463, 9.793, 5.376], [8.293, 6.287, 12.211], [7.145, 3.904, 5.757], [0.843, 4.108, 18.267], [9.388, 0.828, 9.173], [5.062, 9.721, 6.214], [4.737, 3.018, 6.3], [2.286, 0.317, 6.294], [1.471, 7.931, 7.563], [6.609, 5.971, 8.649], [3.157, 4.156, 8.03], [1.906, 4.993, 12.208], [9.681, 6.052, 11.42], [1.347, 8.214, 9.169], [9.609, 6.131, 18.755], [5.326, 6.929, 8.275], [5.747, 4.28, 6.492], [2.119, 3.559, 12.957], [3.699, 2.698, 7.49], [0.525, 8.823, 10.416], [2.824, 4.327, 16.527], [3.79, 0.089, 5.658], [4.029, 3.696, 15.726], [8.681, 3.822, 6.325], [6.807, 9.943, 8.643], [10.07, 10.067, 9.969], [4.211, 0.384, 10.686], [4.597, 8.189, 6.104], [6.177, 4.528, 8.043], [0.676, 4.201, 8.669], [3.899, 1.91, 10.175], [8.748, 3.639, 7.945], [8.982, 10.395, 5.437], [0.284, 5.314, 12.373], [6.632, 5.925, 10.25], [1.889, 9.407, 7.005], [8.011, 6.479, 7.928], [9.72, 2.267, 9.884], [7.754, 0.664, 9.177], [2.13, 3.966, 9.327], [4.516, 2.015, 8.709], [5.42, 3.857, 16.559], [9.978, 0.842, 7.653], [9.97, 1.032, 6.037], [5.452, 10.163, 7.753], [8.366, 7.775, 5.614], [2.345, 2.43, 9.92], [2.732, 6.909, 7.31], [1.515, 9.432, 11.608], [0.962, 0.732, 5.43], [4.14, 8.841, 12.052], [4.478, 2.884, 11.295], [2.78, 9.669, 12.605], [9.45, 2.54, 5.678], [2.49, 1.681, 7.167], [5.727, 6.111, 12.814], [7.912, 9.303, 5.955], [5.321, 9.813, 11.269], [6.196, 9.249, 10.011], [9.066, 6.73, 6.669], [6.874, 5.553, 11.809], [4.341, 6.862, 6.965], [4.889, 5.607, 6.06], [7.312, 3.183, 13.421], [9.337, 5.275, 5.987], [9.717, 3.765, 9.222], [7.088, 3.954, 11.978], [0.046, 7.358, 6.999], [2.266, 4.96, 10.599], [9.344, 4.986, 10.224], [7.828, 9.237, 7.589], [9.579, 9.401, 21.084], [2.61, 9.063, 16.998], [9.512, 2.851, 16.415], [0.191, 0.651, 20.804], [6.91, 7.65, 22.175], [5.759, 2.401, 22.614], [4.319, 2.399, 21.095], [2.951, 9.392, 22.557], [9.386, 2.312, 19.0], [0.506, 5.901, 22.62], [9.003, 9.208, 13.785], [5.759, 5.904, 22.614], [8.7, 2.344, 13.464], [5.985, 8.135, 17.838], [6.911, 4.151, 22.18], [2.949, 5.895, 22.568], [0.605, 9.55, 18.801], [0.192, 4.149, 20.808], [9.576, 2.401, 21.087], [0.332, 7.68, 18.005], [2.914, 0.649, 20.609], [5.439, 4.149, 20.798], [2.95, 2.391, 22.573], [0.094, 7.891, 16.115], [9.577, 5.901, 21.083], [4.141, 2.853, 18.912], [0.507, 2.398, 22.624], [3.526, 2.19, 15.236], [7.485, 10.229, 16.147], [2.077, 6.599, 18.086], [6.021, 2.225, 13.672], [2.389, 10.384, 18.644], [9.42, 4.007, 18.038], [4.749, 10.294, 15.928], [6.004, 3.347, 18.366], [5.44, 7.647, 20.789], [4.322, 5.897, 21.094], [2.916, 7.637, 20.608], [8.198, 2.404, 22.552], [7.67, 7.037, 18.254], [7.403, 4.415, 14.492], [6.624, 1.487, 18.075], [1.659, 7.646, 22.194], [1.657, 4.146, 22.2], [8.167, 4.151, 20.595], [2.69, 6.232, 12.856], [4.109, 2.616, 13.204], [8.166, 0.655, 20.595], [6.908, 0.651, 22.178], [7.712, 6.573, 16.356], [3.938, 7.476, 17.6], [8.198, 9.401, 22.545], [2.688, 4.546, 18.483], [2.163, 1.153, 17.248], [6.368, 5.974, 15.108], [2.914, 4.138, 20.616], [0.508, 9.398, 22.621], [4.324, 9.397, 21.086], [7.409, 4.783, 18.243], [1.659, 0.647, 22.196], [3.088, 0.665, 13.204], [0.195, 7.651, 20.8], [5.921, 10.183, 17.434], [5.759, 9.401, 22.608], [8.199, 5.905, 22.547], [4.378, 5.85, 18.854], [8.169, 7.649, 20.592], [8.835, 8.646, 18.191], [0.714, 0.337, 15.083], [5.437, 0.651, 20.793], [2.794, 0.212, 15.551], [7.183, 9.618, 14.192], [0.12, 2.625, 14.437], [6.255, 7.939, 14.396], [4.25, 9.57, 18.879], [2.477, 8.898, 14.037], [6.294, 10.203, 12.466], [4.407, 4.36, 14.294], [4.146, 7.19, 13.611], [0.267, 8.934, 14.524], [9.301, 0.553, 17.542], [4.442, 6.737, 15.8]]}, "structure_after_r2SCAN": {"cell_angstrom": [10.5, 10.5, 28.0], "elements": "O O O O O Si Si O Si Si Si O Si Si O O O Si O Si Si O O Si Si Si O O O O O Si O O O O O O O O Si O O O Si O O O O O O O O Si O O O Si Si O Si Si Si O Si O Si O O O O O Hf O O O Hf O Hf O O O O O O O Hf O O O Hf Hf O O O O Hf O O O O O O Hf Hf O Hf O Hf O O Hf O O Hf Hf O O Hf O Hf O Hf O Hf O Hf O O Hf O Hf O O Hf O O O O O O O Hf Hf Nd O O O O O Sc Sc Nd O", "tags": "1010110000001111001011010011000100110011101000010101110010110100101101102112222212121122122122212121111111122221112221122112111222121212212112111111111111", "positions_angstrom": [[10.245, 7.531, 11.021], [6.463, 9.793, 5.376], [8.335, 6.276, 12.21], [7.145, 3.904, 5.757], [0.898, 4.265, 18.07], [9.379, 0.827, 9.17], [5.062, 9.721, 6.214], [4.737, 3.018, 6.3], [2.286, 0.317, 6.294], [1.471, 7.931, 7.563], [6.609, 5.971, 8.649], [3.157, 4.156, 8.03], [1.964, 5.012, 12.183], [9.715, 6.036, 11.419], [1.347, 8.222, 9.163], [9.691, 6.304, 18.484], [5.326, 6.929, 8.275], [5.747, 4.28, 6.492], [2.179, 3.564, 12.901], [3.699, 2.698, 7.49], [0.513, 8.823, 10.402], [2.827, 4.422, 16.28], [3.79, 0.089, 5.658], [4.086, 3.796, 15.572], [8.681, 3.822, 6.325], [6.807, 9.943, 8.643], [10.045, 10.054, 9.957], [4.134, 0.345, 10.598], [4.597, 8.189, 6.104], [6.177, 4.528, 8.043], [0.676, 4.201, 8.669], [3.871, 1.896, 10.151], [8.748, 3.639, 7.945], [8.982, 10.395, 5.437], [0.33, 5.29, 12.348], [6.661, 5.979, 10.239], [1.889, 9.407, 7.005], [8.011, 6.479, 7.928], [9.728, 2.261, 9.878], [7.745, 0.672, 9.17], [2.132, 3.975, 9.32], [4.516, 2.015, 8.709], [5.466, 4.133, 16.389], [9.978, 0.842, 7.653], [9.97, 1.032, 6.037], [5.452, 10.163, 7.753], [8.366, 7.775, 5.614], [2.33, 2.438, 9.916], [2.732, 6.909, 7.31], [1.492, 9.458, 11.59], [0.962, 0.732, 5.43], [4.134, 8.836, 11.959], [4.534, 2.852, 11.229], [2.811, 9.7, 12.521], [9.45, 2.54, 5.678], [2.49, 1.681, 7.167], [5.782, 6.165, 12.793], [7.912, 9.303, 5.955], [5.285, 9.818, 11.191], [6.196, 9.22, 9.981], [9.066, 6.73, 6.669], [6.904, 5.581, 11.787], [4.341, 6.862, 6.965], [4.889, 5.607, 6.06], [7.411, 3.217, 13.324], [9.337, 5.275, 5.987], [9.719, 3.76, 9.221], [7.076, 3.976, 11.895], [0.046, 7.358, 6.999], [2.308, 4.982, 10.57], [9.357, 4.987, 10.216], [7.828, 9.237, 7.589], [9.62, 9.578, 20.818], [2.582, 9.205, 16.831], [9.679, 2.958, 16.141], [0.233, 0.829, 20.539], [6.952, 7.828, 21.91], [5.801, 2.578, 22.349], [4.361, 2.577, 20.829], [2.992, 9.57, 22.291], [9.412, 2.488, 18.72], [0.548, 6.079, 22.355], [8.991, 9.3, 13.569], [5.801, 6.082, 22.349], [8.8, 2.408, 13.254], [6.064, 8.295, 17.63], [6.953, 4.329, 21.915], [2.991, 6.073, 22.303], [0.591, 9.759, 18.552], [0.234, 4.327, 20.542], [9.618, 2.579, 20.821], [0.402, 7.864, 17.741], [2.955, 0.827, 20.344], [5.481, 4.327, 20.533], [2.992, 2.569, 22.308], [0.165, 7.977, 15.847], [9.619, 6.079, 20.818], [4.194, 3.019, 18.648], [0.549, 2.576, 22.358], [3.679, 2.235, 15.165], [7.559, 10.411, 15.955], [2.139, 6.754, 17.852], [6.156, 2.221, 13.632], [2.389, 10.56, 18.439], [9.505, 4.156, 17.728], [4.778, 10.315, 15.759], [6.079, 3.541, 18.188], [5.482, 7.825, 20.523], [4.364, 6.075, 20.828], [2.958, 7.815, 20.343], [8.24, 2.582, 22.287], [7.762, 7.206, 18.002], [7.477, 4.459, 14.382], [6.659, 1.686, 17.829], [1.701, 7.824, 21.928], [1.699, 4.324, 21.934], [8.209, 4.328, 20.33], [2.72, 6.265, 12.819], [4.262, 2.601, 13.143], [8.208, 0.833, 20.33], [6.949, 0.829, 21.912], [7.82, 6.729, 16.114], [4.004, 7.666, 17.43], [8.24, 9.579, 22.279], [2.732, 4.726, 18.226], [2.122, 1.291, 17.033], [6.432, 6.02, 14.99], [2.956, 4.316, 20.35], [0.55, 9.576, 22.356], [4.366, 9.575, 20.821], [7.496, 4.949, 17.971], [1.701, 0.825, 21.93], [3.138, 0.696, 13.108], [0.237, 7.829, 20.534], [5.994, 10.344, 17.234], [5.801, 9.578, 22.342], [8.241, 6.082, 22.282], [4.441, 6.026, 18.626], [8.211, 7.826, 20.327], [8.91, 8.812, 17.899], [0.733, 0.427, 14.857], [5.479, 0.829, 20.527], [2.82, 0.281, 15.4], [7.19, 9.722, 14.05], [0.243, 2.654, 14.174], [6.273, 8.056, 14.281], [4.283, 9.734, 18.624], [2.526, 8.943, 13.955], [6.224, 10.314, 12.365], [4.48, 4.377, 14.112], [4.167, 7.268, 13.586], [0.27, 9.019, 14.261], [9.393, 0.735, 17.25], [4.47, 6.844, 15.649]]}, "notes_on_the_results": {"known_limit": "Where our DFT code holds a lanthanide's 4f shell in the core, it uses pslibrary's PAW files with an added f projector. That projector was set by agreement with VASP, so a repeat in VASP isn't wholly independent. "}, "run_times": ["melt and quench of 2 cells with the learned potential PET-MAD, 64 runs (154 atoms): 2,997 to 4,966 s each on 4 vCPUs (AMD EPYC, Intel Xeon).", "r²SCAN relaxation in our DFT code, 128 runs (154 atoms): 98 to 805 s each on 16 vCPUs (AMD EPYC, Intel Xeon).", "HSE06 single point in our DFT code, 4 runs (154 atoms): 372 to 585 s each on 16 vCPUs (AMD EPYC)."]}